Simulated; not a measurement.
{"formula": "K2Sn2S5", "space_group": "C2/c", "property": "an insulator's gap by self-consistent GW, with excitons in the screening", "method": {"name": "QSGW with the vertex, starting from the crystal as relaxed in r²SCAN+rVV10", "program": "VASP 6.6.1; our DFT code", "as_run": ["QSGW with the vertex, by VASP on top of our DFT code's G₀W₀, on the structure that r²SCAN+rVV10 relaxed in our DFT code, without spin–orbit coupling or phonons. Starting from HSE06, the levels and orbitals are iterated in both G and the screening, first plainly and then with the attraction between electrons and holes in the screening."], "by_quantity": ["band gap, least direct gap: QSGW with the vertex"], "in_general": "Quasiparticle self-consistent GW, with a vertex that adds the attraction between electrons and holes to its screening, and so removes most of plain QSGW's excess. A like method missed measured gaps by 0.3 eV on average over 101 crystals (Großmann and colleagues, 2025). Spin–orbit coupling and phonons, which both narrow gaps, are left out. Our DFT code calculates the first step and VASP the further cycles. Our own scripts extrapolate the first step in plane waves and k-points, add the cycles' change, corrected for their coarse mesh, and interpolate onto denser bands.", "caveats": ["The vertex's step is from 3 k-points, with 72 filled bands and 46 empty ones. The numerical error is about ±0.25 eV, its largest part from the vertex's bands and cycles."]}, "notes": ["QSGW with the vertex, by VASP on top of our DFT code's G₀W₀, on the structure that r²SCAN+rVV10 relaxed in our DFT code, without spin–orbit coupling or phonons. Starting from HSE06, the levels and orbitals are iterated in both G and the screening, first plainly and then with the attraction between electrons and holes in the screening.", "The attraction between electrons and holes makes the electrons screen more strongly, and that is what narrows the gap."], "structure": {"cell": {"a": 11.04, "b": 7.705, "c": 11.628, "beta": 108.19}, "sites": [["K", "8f", 0.2219, 0.1653, 0.3177], ["Sn", "8f", 0.0934, 0.3419, 0.9416], ["S", "4e", 0, 0.8236, 0.25], ["S", "8f", 0.02, 0.3677, 0.1191], ["S", "8f", 0.1965, 0.0476, 0.0396]], "relaxed_in": "r²SCAN+rVV10", "starting_structure": "a calculated one from the Materials Project"}, "values": {"band_gap_by_QSGW_with_the_vertex_in_eV": 3.04, "least_direct_gap_by_QSGW_with_the_vertex_in_eV": 3.18}, "notes_on_the_results": {"notes": ["Band gap by QSGW with the vertex: 3.04 eV, indirect, from the zone-boundary point k = (1, 0, 0) to Γ. The least direct gap is 3.18 eV, at Γ. Here k is in the reciprocal axes of the conventional cell.", "Between the two edge states HSE06 gives a gap of 2.41 eV, one step of GW from it gives 3.02, QSGW gives 3.30 and QSGW with the vertex gives 3.04.", "Spin–orbit coupling changes r²SCAN's gap by under 0.02 eV, which isn't included."], "on_the_method": {"uncertainty_of_the_calculation": {"band gap": "0.25 eV"}}}, "run_times": {"this_calculation": ["Our DFT code, G₀W₀@HSE06 quasiparticle energies with their ground state (18 atoms, 4 k-points, 1,143 bands, 100 eV screening cutoff): 72 s on 4 vCPUs (AMD EPYC).", "Our DFT code, G₀W₀@HSE06 quasiparticle energies with their ground state (18 atoms, 15 k-points, 1,143 bands, 100 eV screening cutoff): 56 s on 16 vCPUs (AMD EPYC).", "Our DFT code, G₀W₀@r²SCAN quasiparticle energies with their ground state, 2 runs (18 atoms, 2 k-points): 18 s (1,143 bands, 100 eV screening cutoff) and 37 s (1,240 bands, 105 eV screening cutoff) on 4 vCPUs (AMD EPYC).", "Our DFT code, G₀W₀@r²SCAN quasiparticle energies with their ground state (18 atoms, 2 k-points, 2,353 bands, 165 eV screening cutoff): 29 s on 16 vCPUs (AMD EPYC).", "Our DFT code, G₀W₀@r²SCAN quasiparticle energies with their ground state (18 atoms, 2 k-points, 4,564 bands, 260 eV screening cutoff): 72 s on 60 vCPUs (AMD EPYC).", "Our DFT code, r²SCAN+rVV10 single point with band energies, 2 runs (18 atoms, 24 k-points): 8 s (bands at 5 k-points) and 11 s (bands at 1 k-point) on 4 vCPUs.", "Our DFT code, r²SCAN single point (18 atoms, 24 k-points): 9 s on 4 vCPUs (AMD EPYC).", "Our DFT code, r²SCAN single point (18 atoms, 96 k-points): 6 s on 16 vCPUs (AMD EPYC).", "Our DFT code, r²SCAN single point with band energies, 2 runs (18 atoms, 24 k-points): 8 s (bands at 18 k-points) and 9 s (bands at 51 k-points) on 16 vCPUs.", "Our DFT code, r²SCAN single point with band energies (18 atoms, 24 k-points, bands at 1 k-point): 7 s on 4 vCPUs (AMD EPYC).", "Our DFT code, r²SCAN+SOC single point with band energies (18 atoms, 24 k-points, with a search for the band edges over many further k-points): 18 s on 16 vCPUs (AMD EPYC)."]}}